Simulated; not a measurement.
{"formula": "La5AgS8", "space_group": "I-4", "property": "Pockels effect", "method": {"name": "r²SCAN perturbation theory for χ⁽²⁾, the Raman tensors, the Born charges and the vibrations at Γ, in a clamped cell at 0 K and at low optical frequency", "program": "The DFT code, with our own scripts for combining those by Veithen, Gonze and Ghosez's formula", "known_error": "The error of these figures isn't known, since our tests against measurement counted no such run."}, "notes": ["The remaining notes are on the crystal's structure and ground state.", "r²SCAN puts Cu's and Ag's filled d levels too high, so such a compound's gap is typically 0.6 to 1.1 eV too narrow, and can close."], "caution": "Some of these results are doubtful; see the notes after them.", "structure": {"cell": {"a": 8.705, "c": 8.793}, "sites": [["Ag", "2a", 0, 0, 0], ["La", "2c", 0, 0.5, 0.25], ["La", "8g", 0.1331, 0.2508, 0.6322], ["S", "8g", 0.0677, 0.319, 0.9534], ["S", "8g", 0.0773, 0.1829, 0.3165]], "relaxed_in": "r²SCAN", "starting_structure": "a calculated one from the Materials Project"}, "values": {"largest_r_pm_per_V": null, "largest_n3r_pm_per_V": null, "largest_n3r_over_the_permittivity_along_the_field_pm_per_V": null}, "ground_state": {"method": "r²SCAN", "program": "dft", "energy_above_hull_meV_per_atom": 28, "magnetic_order": "none"}, "notes_on_the_results": {"notes": ["This run failed a check, so its figures are only in these notes, as calculated, and aren't given as values. The polar vibrations' springs are so weak, above all that of the one at 17 cm⁻¹, that an error of 0.06 eV/Å² in the force constants could change the result by more than a quarter. That vibration's kinetic energy is 87% Ag.", "The electrons' response keeps r²SCAN's own gap, which is about 2.0 eV on its k-mesh, though a mesh can miss the band edges. The cell is clamped, as above its acoustic resonances, so the part that a piezoelectric strain adds is left out.", "r in pm/V, with its electrons' and its ions' parts in brackets, and x, y and z along a, b and c: r₆₃ = −1.39 (−0.48, −0.91), r₁₃ = −1.15 (−0.01, −1.14), r₅₁ = −1.04 (−0.01, −1.03), r₄₁ = −0.59 (−0.48, −0.11), and symmetry gives the rest.", "The largest coefficient for any polarisation of the light and direction of the field is 1.80 pm/V, for light polarised at θ = 90° from z and φ = 25° from x, and a field along c. The clamped permittivity along that field is 29.2.", "Of that coefficient, taken as positive, the electrons give +0.38 pm/V and the ions +1.43. The ions' largest part comes from the vibration at 17 cm⁻¹ (+1.33 pm/V, with its kinetic energy 87% on Ag). With the force constants stiffer by an assumed error of 0.06 eV/Å², the largest r would be about 1.33 pm/V. With them as much softer, it could change far more.", "The electrons' refractive index n at low frequency is 2.719 for light polarised across c and 2.701 along it. A field E changes the refractive index n by −n³rE/2.", "The product n³r reaches 36.2 pm/V, for about the same light and field as r.", "The ratio of n³r to the clamped permittivity along the field reaches 1.24 pm/V, for about the same light and field as r."]}, "run_times": {"this_property": ["r²SCAN DFPT Raman tensors and χ⁽²⁾ with their ground state (14 atoms, 3×3×3 k-mesh, further k-points of its own for the field's response): 89 s on 16 vCPUs (AMD EPYC).", "r²SCAN DFPT Γ-point phonons, permittivity and Born charges with their ground state (14 atoms, 45 k-points, further k-points of its own for the field's response): 84 s on 4 vCPUs (AMD EPYC 9R45).", "r²SCAN DFPT Γ-point phonons with their ground state (14 atoms, 192 k-points): 4.8 min on 16 vCPUs (AMD EPYC).", "Together these used 1.8 vCPU-hours."]}}